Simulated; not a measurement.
{"material": "amorphous Si₀.₈Mg₀.₂O₁.₈ on InGaP₂", "family": "amorphous insulators on silicon, germanium and other cubic channels", "design": {"channel": "InGaP2", "host": "Si", "guest": "Mg", "share": 0.2, "nitrogen": 0}, "what": "one periodic stack of amorphous Si₀.₈Mg₀.₂O₁.₈ and InGaP₂(001), with two interfaces", "formula": "Ga24In24Mg11O111P40Si44", "method": "A stack is periodic, with two abrupt interfaces on InGaP₂(001), and has no native oxide, interlayer, hydrogen or fixed charge. Both of the channel's faces end in Ga and In. The insulator has just enough extra anions to take the electrons of the faces' cut bonds. The channel is an unstrained, ordered cell of eight atoms, and not a random alloy. The insulator was melted and quenched between the faces by the learned potential PET-MAD, with every mass set to 25 u, under restraints that keep the channel whole, its back bonds free of anions, the anions apart and the film unpolarised. Then r²SCAN relaxed it for up to about eight steps at one k-point, with the channel's inner planes held, and lined up the two sides by the potentials at their atoms. The insulator's edges are medians over 6 cells of the glass alone, which PET-MAD quenched and r²SCAN relaxed. They are from PBE0 with 1/ε∞ of exact exchange, in one snapshot of PET-MAD's zero-point and 300 K vibrations. The channel's edges are HSE06's at r²SCAN's lattice, with the valence edge raised as spin–orbit coupling raises r²SCAN's. The code is our DFT code, but for the channel's lattice and spin–orbit shift and the glass's ε∞, which are VASP's.", "check_against_measurements": {"summary": "This method failed its check, against internal photoemission from one group on 12 channels and photoemission from seven groups on silicon. Between channels, a change in the insulator's conduction edge over the channel's valence edge was 0.68 eV off (root mean square), where 0.5 was allowed and predicting no change gives 0.70. A change of insulator was 0.69 eV off for electrons, against 0.64, and 0.87 for holes, against 0.92. Without silica, both were about twice as far off as predicting no change. Against internal photoemission, the conduction edges of insulators other than silica lay 0.5 eV too low on silicon, on average, and 0.5 eV too high on germanium. Barriers for holes were 0.7 eV too high on average, and Al₂O₃'s and HfO₂'s on silicon 0.9 to 2.3 eV too high. Nine of the alloy channels weren't compared, SiGe among them. The channel's gap, which the barrier for electrons subtracts, is unchecked, as are the density, the permittivity and the bonds.", "properties": {}}, "caveats": ["The potential feels no long-range field, and it sets where the ions near the interface end up, and so the interface's dipole. Melting eight pairs again in r²SCAN moved their mean barriers by up to 0.7 eV, and the standard errors leave that out.", "A stack has a gap if r²SCAN gives it over 0.3 eV at its one k-point. The others are averaged in, and the mean is unsound if they are the majority.", "By our own rule, a cell is partly crystallised if its cations' strongest Bragg peak is over half a perfect crystal's. Glassy ones have 0.15 to 0.4 of it, and some lie between.", "The hybrid's gaps of these glasses can miss those of real films by about 2 eV either way. Silica's is 9.9 eV against a measured 8.9 (Afanas'ev and Stesmans, 2000)."], "this_stack": {"electron_barrier_ev": 3.704, "hole_barrier_ev": 3.262, "r2scan_gap_at_one_k_point_ev": 1.777}, "mean_of_all_stacks": {"electron_barrier_ev": 3.381, "hole_barrier_ev": 3.585, "percent_with_a_gap": 100.0}, "partly_crystallised": false, "strongest_bragg_peak_of_the_cations": 0.192, "mean_atom_of_the_channel_faces": {"bonds_to_insulator_anions": 2.312, "bonds_to_insulator_cations": 0.25, "bonds_along_the_face": 0.0, "share_with_under_four_bonds": 0.062}, "largest_force_left_ev_angstrom": 0.025, "quench_ps": 13.8, "structure_from_learned_potential": {"lattice_angstrom": [[11.355, 0.0, 0.0], [0.0, 11.355, 0.0], [0.0, 0.0, 34.222]], "sites_fractional": [["Ga", 0.9655, 0.9831, 0.4146], ["In", 0.3106, 0.2323, 0.4286], ["Ga", 0.0354, 0.4808, 0.4114], ["In", 0.2267, 0.7456, 0.4179], ["Ga", 0.5255, 0.9912, 0.4121], ["In", 0.7483, 0.2517, 0.4241], ["Ga", 0.4795, 0.4938, 0.3927], ["In", 0.7518, 0.7262, 0.4258], ["P", 0.1415, 0.3549, 0.3715], ["P", 0.4013, 0.115, 0.3749], ["P", 0.1009, 0.8723, 0.3746], ["P", 0.3792, 0.6506, 0.3696], ["P", 0.6253, 0.3703, 0.3735], ["P", 0.8834, 0.1374, 0.3758], ["P", 0.6285, 0.8529, 0.374], ["P", 0.9032, 0.6247, 0.3789], ["Ga", 0.0072, 0.2559, 0.3325], ["In", 0.2476, 0.0008, 0.3345], ["Ga", 0.9981, 0.7456, 0.3316], ["In", 0.2465, 0.5008, 0.3311], ["Ga", 0.503, 0.2463, 0.3312], ["In", 0.7503, 0.0012, 0.3339], ["Ga", 0.5061, 0.7578, 0.3292], ["In", 0.7629, 0.5087, 0.3337], ["P", 0.1144, 0.125, 0.2903], ["P", 0.3856, 0.375, 0.2903], ["P", 0.1144, 0.625, 0.2903], ["P", 0.3856, 0.875, 0.2903], ["P", 0.6144, 0.125, 0.2903], ["P", 0.8856, 0.375, 0.2903], ["P", 0.6144, 0.625, 0.2903], ["P", 0.8856, 0.875, 0.2903], ["Ga", 0.0, 0.0, 0.2488], ["In", 0.25, 0.25, 0.2488], ["Ga", 0.0, 0.5, 0.2488], ["In", 0.25, 0.75, 0.2488], ["Ga", 0.5, 0.0, 0.2488], ["In", 0.75, 0.25, 0.2488], ["Ga", 0.5, 0.5, 0.2488], ["In", 0.75, 0.75, 0.2488], ["P", 0.1144, 0.375, 0.2074], ["P", 0.3856, 0.125, 0.2074], ["P", 0.1144, 0.875, 0.2074], ["P", 0.3856, 0.625, 0.2074], ["P", 0.6144, 0.375, 0.2074], ["P", 0.8856, 0.125, 0.2074], ["P", 0.6144, 0.875, 0.2074], ["P", 0.8856, 0.625, 0.2074], ["Ga", 0.0, 0.25, 0.1659], ["In", 0.25, 0.0, 0.1659], ["Ga", 0.0, 0.75, 0.1659], ["In", 0.25, 0.5, 0.1659], ["Ga", 0.5, 0.25, 0.1659], ["In", 0.75, 0.0, 0.1659], ["Ga", 0.5, 0.75, 0.1659], ["In", 0.75, 0.5, 0.1659], ["P", 0.1144, 0.125, 0.1244], ["P", 0.3856, 0.375, 0.1244], ["P", 0.1144, 0.625, 0.1244], ["P", 0.3856, 0.875, 0.1244], ["P", 0.6144, 0.125, 0.1244], ["P", 0.8856, 0.375, 0.1244], ["P", 0.6144, 0.625, 0.1244], ["P", 0.8856, 0.875, 0.1244], ["Ga", 0.0027, 0.9951, 0.0819], ["In", 0.2407, 0.2566, 0.0835], ["Ga", 0.0016, 0.4993, 0.0819], ["In", 0.2486, 0.7503, 0.0814], ["Ga", 0.5004, 0.0009, 0.0842], ["In", 0.7569, 0.247, 0.0819], ["Ga", 0.4978, 0.5003, 0.0875], ["In", 0.7528, 0.7551, 0.0808], ["P", 0.1329, 0.3967, 0.0385], ["P", 0.3641, 0.1092, 0.0473], ["P", 0.1173, 0.8755, 0.035], ["P", 0.396, 0.6225, 0.0454], ["P", 0.6041, 0.3762, 0.048], ["P", 0.8994, 0.1211, 0.0396], ["P", 0.6259, 0.8947, 0.0387], ["P", 0.883, 0.6203, 0.0384], ["Ga", 0.002, 0.2772, 0.0049], ["In", 0.2829, 0.9676, 0.9928], ["Ga", 0.0242, 0.7227, 0.9993], ["In", 0.3043, 0.5038, 0.9915], ["Ga", 0.4698, 0.2532, 0.0148], ["In", 0.7262, 0.0606, 0.9952], ["Ga", 0.5093, 0.7526, 0.0068], ["In", 0.7074, 0.521, 0.0035], ["O", 0.9009, 0.198, 0.6512], ["Si", 0.6824, 0.4694, 0.6961], ["O", 0.8959, 0.6297, 0.6141], ["O", 0.0785, 0.4112, 0.5286], ["Mg", 0.9562, 0.477, 0.7472], ["Si", 0.0601, 0.8855, 0.6155], ["O", 0.2234, 0.9151, 0.9222], ["O", 0.4223, 0.621, 0.7673], ["Mg", 0.0643, 0.6312, 0.6311], ["O", 0.4661, 0.9298, 0.4708], ["O", 0.994, 0.3952, 0.4553], ["O", 0.1955, 0.6664, 0.8994], ["O", 0.7793, 0.1749, 0.9509], ["O", 0.5847, 0.4904, 0.8909], ["Si", 0.8222, 0.5594, 0.5729], ["O", 0.8052, 0.134, 0.4802], ["O", 0.5575, 0.1366, 0.7925], ["Si", 0.3908, 0.2671, 0.7284], ["O", 0.4864, 0.9667, 0.8603], ["O", 0.7523, 0.813, 0.6368], ["O", 0.9888, 0.7072, 0.9458], ["O", 0.3369, 0.9298, 0.5343], ["Si", 0.1226, 0.0968, 0.4663], ["Si", 0.1021, 0.6296, 0.934], ["Si", 0.1786, 0.2863, 0.6354], ["O", 0.0702, 0.7401, 0.8145], ["Si", 0.6075, 0.5449, 0.6197], ["O", 0.0791, 0.2017, 0.4957], ["Si", 0.9455, 0.0521, 0.7498], ["O", 0.6918, 0.8709, 0.8008], ["O", 0.7003, 0.4932, 0.589], ["Si", 0.7072, 0.9058, 0.7542], ["O", 0.5608, 0.1476, 0.9834], ["Si", 0.4994, 0.2619, 0.8048], ["O", 0.1756, 0.6434, 0.9757], ["O", 0.6029, 0.6517, 0.9762], ["Si", 0.4743, 0.242, 0.5155], ["O", 0.4423, 0.3778, 0.5267], ["O", 0.9167, 0.4424, 0.5821], ["O", 0.566, 0.9924, 0.9296], ["O", 0.8297, 0.2357, 0.5507], ["O", 0.7755, 0.7005, 0.5649], ["O", 0.8396, 0.7354, 0.8392], ["Si", 0.7629, 0.8534, 0.8414], ["O", 0.3843, 0.8209, 0.9809], ["Si", 0.9516, 0.6697, 0.8183], ["O", 0.6147, 0.753, 0.4639], ["O", 0.4431, 0.5969, 0.551], ["O", 0.7792, 0.449, 0.8471], ["O", 0.9442, 0.8469, 0.5898], ["O", 0.995, 0.0426, 0.7064], ["O", 0.8511, 0.3441, 0.0009], ["O", 0.9967, 0.3487, 0.8743], ["Si", 0.0597, 0.4361, 0.5748], ["O", 0.6776, 0.5712, 0.6613], ["O", 0.4766, 0.7789, 0.9076], ["Mg", 0.316, 0.7694, 0.9312], ["O", 0.7526, 0.3459, 0.4802], ["O", 0.5782, 0.5158, 0.7259], ["O", 0.3542, 0.0873, 0.9532], ["O", 0.242, 0.1106, 0.8754], ["Mg", 0.6435, 0.7555, 0.6749], ["O", 0.3739, 0.0213, 0.6048], ["O", 0.2678, 0.8121, 0.47], ["O", 0.9573, 0.372, 0.8025], ["O", 0.4048, 0.1252, 0.7341], ["O", 0.2956, 0.2414, 0.6132], ["O", 0.9625, 0.1513, 0.836], ["Si", 0.4093, 0.8976, 0.8281], ["Si", 0.636, 0.4628, 0.8483], ["O", 0.0951, 0.7852, 0.6455], ["O", 0.0669, 0.2718, 0.9509], ["Mg", 0.8912, 0.2712, 0.6013], ["O", 0.2551, 0.334, 0.8846], ["O", 0.6786, 0.9475, 0.4999], ["O", 0.3393, 0.5258, 0.7059], ["O", 0.3675, 0.4202, 0.4222], ["Si", 0.3245, 0.9279, 0.4883], ["Si", 0.4524, 0.6295, 0.8125], ["O", 0.5969, 0.5164, 0.4966], ["O", 0.2772, 0.8817, 0.8483], ["O", 0.8964, 0.6102, 0.7793], ["Si", 0.5518, 0.8935, 0.8951], ["O", 0.2594, 0.3195, 0.7297], ["Si", 0.2031, 0.9711, 0.8801], ["Si", 0.0818, 0.3428, 0.4882], ["Si", 0.4013, 0.1599, 0.5975], ["Si", 0.2806, 0.4858, 0.4543], ["O", 0.4398, 0.297, 0.6856], ["O", 0.8697, 0.3888, 0.9298], ["O", 0.8096, 0.0056, 0.7499], ["O", 0.3801, 0.2346, 0.8286], ["O", 0.3979, 0.9674, 0.788], ["O", 0.071, 0.9614, 0.8635], ["O", 0.0281, 0.0126, 0.6327], ["Mg", 0.7437, 0.6279, 0.7543], ["O", 0.2185, 0.3676, 0.4714], ["O", 0.3889, 0.5338, 0.9348], ["O", 0.9773, 0.1905, 0.7615], ["Si", 0.4881, 0.0483, 0.7626], ["Si", 0.7433, 0.0126, 0.4644], ["O", 0.5199, 0.2106, 0.6202], ["O", 0.6143, 0.2128, 0.5198], ["O", 0.1445, 0.156, 0.4242], ["Si", 0.0082, 0.3683, 0.9213], ["Si", 0.921, 0.4337, 0.845], ["O", 0.129, 0.1895, 0.6652], ["O", 0.1775, 0.5696, 0.4354], ["O", 0.5084, 0.4445, 0.6281], ["Si", 0.753, 0.2322, 0.5136], ["O", 0.3738, 0.7918, 0.5915], ["O", 0.1321, 0.5427, 0.5904], ["Si", 0.9739, 0.009, 0.833], ["O", 0.5386, 0.8007, 0.5373], ["Si", 0.2222, 0.4408, 0.7057], ["O", 0.8227, 0.9201, 0.4385], ["Si", 0.2552, 0.2349, 0.8499], ["Si", 0.7849, 0.3137, 0.9592], ["Si", 0.5311, 0.3196, 0.6509], ["O", 0.8192, 0.5261, 0.5243], ["O", 0.4919, 0.7093, 0.6967], ["O", 0.6573, 0.3445, 0.6739], ["O", 0.1032, 0.4923, 0.7228], ["O", 0.1707, 0.9118, 0.5854], ["Si", 0.3098, 0.9152, 0.5805], ["O", 0.0815, 0.3117, 0.6001], ["Si", 0.0183, 0.2392, 0.8039], ["Mg", 0.2915, 0.2382, 0.9329], ["O", 0.0038, 0.98, 0.7872], ["Mg", 0.511, 0.3831, 0.9317], ["O", 0.4795, 0.2229, 0.914], ["O", 0.3785, 0.3337, 0.9771], ["O", 0.5842, 0.9686, 0.7404], ["Mg", 0.2078, 0.7132, 0.8425], ["O", 0.0296, 0.9923, 0.4629], ["O", 0.2037, 0.4066, 0.6593], ["O", 0.3673, 0.5557, 0.4827], ["Si", 0.4535, 0.5986, 0.7211], ["O", 0.1569, 0.2496, 0.8156], ["O", 0.9819, 0.5604, 0.8491], ["O", 0.2548, 0.0473, 0.477], ["O", 0.4638, 0.7693, 0.8221], ["O", 0.6487, 0.0777, 0.434], ["Mg", 0.2888, 0.506, 0.888], ["O", 0.3426, 0.5875, 0.84], ["O", 0.0862, 0.4887, 0.9267], ["O", 0.5873, 0.3399, 0.8307], ["Si", 0.4792, 0.7194, 0.5717], ["Si", 0.7369, 0.4956, 0.4882], ["O", 0.5852, 0.5701, 0.8196], ["O", 0.7989, 0.4865, 0.7217], ["Si", 0.5755, 0.8486, 0.4949], ["O", 0.6775, 0.8462, 0.8794], ["O", 0.4129, 0.1689, 0.5504], ["O", 0.7218, 0.7837, 0.7304], ["O", 0.8483, 0.9638, 0.8477], ["Si", 0.4666, 0.5117, 0.5149], ["O", 0.6629, 0.3886, 0.96], ["Si", 0.4929, 0.1117, 0.9422], ["O", 0.5576, 0.6743, 0.6086], ["O", 0.4656, 0.3272, 0.7642], ["Si", 0.0049, 0.1134, 0.6643], ["Mg", 0.5387, 0.6261, 0.9234], ["O", 0.4363, 0.2139, 0.4715], ["Si", 0.8356, 0.7632, 0.6038], ["O", 0.7679, 0.5533, 0.4469]]}, "structure_after_r2scan": {"lattice_angstrom": [[11.355, 0.0, 0.0], [0.0, 11.355, 0.0], [0.0, 0.0, 34.222]], "sites_fractional": [["Ga", 0.9641, 0.9798, 0.4138], ["In", 0.3081, 0.2285, 0.4282], ["Ga", 0.0331, 0.4795, 0.4108], ["In", 0.2273, 0.742, 0.4177], ["Ga", 0.5238, 0.9902, 0.4117], ["In", 0.7483, 0.2491, 0.4232], ["Ga", 0.481, 0.4928, 0.3944], ["In", 0.7483, 0.7249, 0.4253], ["P", 0.14, 0.3533, 0.3712], ["P", 0.401, 0.1136, 0.3742], ["P", 0.1006, 0.869, 0.3745], ["P", 0.3796, 0.6485, 0.3698], ["P", 0.6241, 0.3679, 0.3733], ["P", 0.8837, 0.1365, 0.3756], ["P", 0.6268, 0.8515, 0.3736], ["P", 0.9026, 0.6249, 0.379], ["Ga", 0.0061, 0.2545, 0.3322], ["In", 0.246, 0.9994, 0.3349], ["Ga", 0.9977, 0.7444, 0.3313], ["In", 0.2461, 0.4996, 0.3313], ["Ga", 0.5025, 0.2464, 0.331], ["In", 0.7497, 0.0011, 0.3342], ["Ga", 0.5051, 0.7566, 0.3291], ["In", 0.7616, 0.5078, 0.3341], ["P", 0.1144, 0.125, 0.2903], ["P", 0.3856, 0.375, 0.2903], ["P", 0.1144, 0.625, 0.2903], ["P", 0.3856, 0.875, 0.2903], ["P", 0.6144, 0.125, 0.2903], ["P", 0.8856, 0.375, 0.2903], ["P", 0.6144, 0.625, 0.2903], ["P", 0.8856, 0.875, 0.2903], ["Ga", 0.0, 0.0, 0.2488], ["In", 0.25, 0.25, 0.2488], ["Ga", 0.0, 0.5, 0.2488], ["In", 0.25, 0.75, 0.2488], ["Ga", 0.5, 0.0, 0.2488], ["In", 0.75, 0.25, 0.2488], ["Ga", 0.5, 0.5, 0.2488], ["In", 0.75, 0.75, 0.2488], ["P", 0.1144, 0.375, 0.2074], ["P", 0.3856, 0.125, 0.2074], ["P", 0.1144, 0.875, 0.2074], ["P", 0.3856, 0.625, 0.2074], ["P", 0.6144, 0.375, 0.2074], ["P", 0.8856, 0.125, 0.2074], ["P", 0.6144, 0.875, 0.2074], ["P", 0.8856, 0.625, 0.2074], ["Ga", 0.0, 0.25, 0.1659], ["In", 0.25, 0.0, 0.1659], ["Ga", 0.0, 0.75, 0.1659], ["In", 0.25, 0.5, 0.1659], ["Ga", 0.5, 0.25, 0.1659], ["In", 0.75, 0.0, 0.1659], ["Ga", 0.5, 0.75, 0.1659], ["In", 0.75, 0.5, 0.1659], ["P", 0.1144, 0.125, 0.1244], ["P", 0.3856, 0.375, 0.1244], ["P", 0.1144, 0.625, 0.1244], ["P", 0.3856, 0.875, 0.1244], ["P", 0.6144, 0.125, 0.1244], ["P", 0.8856, 0.375, 0.1244], ["P", 0.6144, 0.625, 0.1244], ["P", 0.8856, 0.875, 0.1244], ["Ga", 0.0016, 0.9958, 0.0816], ["In", 0.2384, 0.2589, 0.0834], ["Ga", 0.0001, 0.5006, 0.0813], ["In", 0.2474, 0.7506, 0.0811], ["Ga", 0.5011, 0.0006, 0.0839], ["In", 0.7555, 0.2479, 0.0817], ["Ga", 0.4962, 0.5015, 0.0872], ["In", 0.7509, 0.7565, 0.0805], ["P", 0.1291, 0.3963, 0.0373], ["P", 0.3647, 0.1118, 0.0479], ["P", 0.1154, 0.876, 0.0351], ["P", 0.3922, 0.6211, 0.0446], ["P", 0.6012, 0.3759, 0.0476], ["P", 0.8965, 0.1218, 0.0391], ["P", 0.6237, 0.8948, 0.0376], ["P", 0.8801, 0.621, 0.0378], ["Ga", 0.9922, 0.2803, 0.0036], ["In", 0.2842, 0.9705, 0.9951], ["Ga", 0.0231, 0.7226, 0.9992], ["In", 0.2986, 0.5015, 0.9904], ["Ga", 0.4674, 0.2541, 0.0132], ["In", 0.725, 0.0618, 0.9941], ["Ga", 0.5045, 0.7526, 0.0059], ["In", 0.7028, 0.5225, 0.0032], ["O", 0.8974, 0.1991, 0.6504], ["Si", 0.671, 0.4685, 0.6948], ["O", 0.8874, 0.6289, 0.6119], ["O", 0.0716, 0.4089, 0.5268], ["Mg", 0.9454, 0.4768, 0.7452], ["Si", 0.0522, 0.8839, 0.6139], ["O", 0.2142, 0.9178, 0.9197], ["O", 0.4131, 0.6252, 0.7651], ["Mg", 0.056, 0.6306, 0.6285], ["O", 0.463, 0.9285, 0.4706], ["O", 0.9887, 0.3902, 0.4536], ["O", 0.1897, 0.6679, 0.8991], ["O", 0.7737, 0.1788, 0.9501], ["O", 0.5764, 0.4907, 0.8897], ["Si", 0.8166, 0.5581, 0.5708], ["O", 0.8033, 0.1317, 0.4794], ["O", 0.5496, 0.1392, 0.7904], ["Si", 0.381, 0.2692, 0.7263], ["O", 0.4756, 0.9683, 0.8592], ["O", 0.7446, 0.8134, 0.6332], ["O", 0.9844, 0.7123, 0.9458], ["O", 0.331, 0.9302, 0.5336], ["Si", 0.1201, 0.094, 0.4651], ["Si", 0.095, 0.6314, 0.9333], ["Si", 0.1735, 0.2851, 0.6332], ["O", 0.0599, 0.7442, 0.8145], ["Si", 0.6022, 0.5426, 0.618], ["O", 0.0761, 0.1984, 0.4946], ["Si", 0.9391, 0.0533, 0.7471], ["O", 0.6854, 0.8698, 0.7968], ["O", 0.6948, 0.492, 0.5871], ["Si", 0.6995, 0.9088, 0.7506], ["O", 0.5568, 0.1442, 0.9829], ["Si", 0.4892, 0.2634, 0.8026], ["O", 0.1679, 0.64, 0.9755], ["O", 0.5976, 0.6518, 0.9752], ["Si", 0.472, 0.2402, 0.5149], ["O", 0.4394, 0.3755, 0.5268], ["O", 0.9113, 0.4414, 0.5808], ["O", 0.5637, 0.9911, 0.9278], ["O", 0.8276, 0.234, 0.5495], ["O", 0.7707, 0.699, 0.5618], ["O", 0.8288, 0.7337, 0.8369], ["Si", 0.7539, 0.8528, 0.838], ["O", 0.3778, 0.8209, 0.9806], ["Si", 0.943, 0.6707, 0.8164], ["O", 0.61, 0.7515, 0.463], ["O", 0.4388, 0.5965, 0.5495], ["O", 0.7674, 0.4506, 0.8444], ["O", 0.9389, 0.845, 0.587], ["O", 0.9921, 0.0421, 0.7044], ["O", 0.8417, 0.3482, 0.0002], ["O", 0.9812, 0.3498, 0.8734], ["Si", 0.0538, 0.4347, 0.5729], ["O", 0.6707, 0.569, 0.6597], ["O", 0.4695, 0.78, 0.9066], ["Mg", 0.3085, 0.7765, 0.9301], ["O", 0.7479, 0.3431, 0.4792], ["O", 0.5641, 0.5131, 0.7233], ["O", 0.3521, 0.0833, 0.9524], ["O", 0.2341, 0.1146, 0.8743], ["Mg", 0.6329, 0.7566, 0.6707], ["O", 0.3658, 0.0205, 0.6043], ["O", 0.2652, 0.8102, 0.4697], ["O", 0.9458, 0.373, 0.8007], ["O", 0.3959, 0.1275, 0.7321], ["O", 0.2914, 0.2431, 0.6109], ["O", 0.9486, 0.1533, 0.8334], ["Si", 0.3998, 0.9006, 0.8263], ["Si", 0.6243, 0.4648, 0.8465], ["O", 0.0824, 0.7846, 0.6447], ["O", 0.0489, 0.2764, 0.9499], ["Mg", 0.8881, 0.2695, 0.5999], ["O", 0.2504, 0.3364, 0.8825], ["O", 0.676, 0.9455, 0.4989], ["O", 0.3268, 0.5281, 0.7043], ["O", 0.3632, 0.4173, 0.4209], ["Si", 0.3217, 0.9267, 0.4876], ["Si", 0.4419, 0.6323, 0.8104], ["O", 0.5921, 0.5133, 0.4954], ["O", 0.2668, 0.8863, 0.8457], ["O", 0.8916, 0.6136, 0.7766], ["Si", 0.5442, 0.8938, 0.893], ["O", 0.2493, 0.3205, 0.7281], ["Si", 0.1935, 0.9745, 0.8779], ["Si", 0.0768, 0.3392, 0.4868], ["Si", 0.3958, 0.1582, 0.5962], ["Si", 0.2765, 0.4819, 0.4532], ["O", 0.429, 0.3, 0.6835], ["O", 0.8554, 0.398, 0.9291], ["O", 0.8026, 0.0081, 0.7468], ["O", 0.3688, 0.233, 0.8255], ["O", 0.3914, 0.9701, 0.7861], ["O", 0.0613, 0.9682, 0.8615], ["O", 0.0185, 0.0119, 0.63], ["Mg", 0.7435, 0.6363, 0.75], ["O", 0.2136, 0.3648, 0.4704], ["O", 0.3824, 0.5323, 0.9339], ["O", 0.9686, 0.192, 0.7591], ["Si", 0.4803, 0.0511, 0.7604], ["Si", 0.7415, 0.0105, 0.4636], ["O", 0.5138, 0.2073, 0.6195], ["O", 0.6116, 0.2099, 0.5194], ["O", 0.1416, 0.1534, 0.423], ["Si", 0.9931, 0.3733, 0.9202], ["Si", 0.9089, 0.4345, 0.8431], ["O", 0.1264, 0.1854, 0.6625], ["O", 0.1738, 0.5669, 0.4347], ["O", 0.5027, 0.4425, 0.626], ["Si", 0.7499, 0.2298, 0.5126], ["O", 0.3695, 0.7909, 0.5905], ["O", 0.1258, 0.5421, 0.5882], ["Si", 0.9639, 0.0113, 0.8305], ["O", 0.5344, 0.801, 0.5365], ["Si", 0.2119, 0.4411, 0.7037], ["O", 0.8205, 0.9179, 0.4377], ["Si", 0.2456, 0.2376, 0.8478], ["Si", 0.7751, 0.3175, 0.9584], ["Si", 0.5234, 0.3185, 0.6493], ["O", 0.8149, 0.5229, 0.5224], ["O", 0.4836, 0.7084, 0.6939], ["O", 0.6484, 0.3422, 0.673], ["O", 0.0918, 0.4913, 0.7203], ["O", 0.1651, 0.9075, 0.5847], ["Si", 0.3039, 0.9137, 0.5797], ["O", 0.0762, 0.3104, 0.5981], ["Si", 0.0069, 0.2406, 0.8017], ["Mg", 0.2944, 0.2324, 0.9287], ["O", 0.9963, 0.9824, 0.7849], ["Mg", 0.5037, 0.3833, 0.9305], ["O", 0.4757, 0.2206, 0.9133], ["O", 0.3739, 0.3316, 0.9757], ["O", 0.5765, 0.9726, 0.7379], ["Mg", 0.199, 0.7155, 0.8416], ["O", 0.0283, 0.9883, 0.4621], ["O", 0.1947, 0.4053, 0.6575], ["O", 0.3637, 0.5513, 0.4815], ["Si", 0.4429, 0.5997, 0.7188], ["O", 0.1448, 0.2517, 0.8144], ["O", 0.9718, 0.5601, 0.8467], ["O", 0.2534, 0.046, 0.4753], ["O", 0.4537, 0.7719, 0.8206], ["O", 0.6472, 0.0757, 0.4332], ["Mg", 0.284, 0.5088, 0.8865], ["O", 0.3322, 0.5901, 0.8379], ["O", 0.0731, 0.4922, 0.9249], ["O", 0.5735, 0.342, 0.8294], ["Si", 0.4746, 0.7186, 0.5704], ["Si", 0.7316, 0.4922, 0.4867], ["O", 0.5725, 0.5719, 0.8185], ["O", 0.7869, 0.4869, 0.7208], ["Si", 0.5721, 0.8475, 0.4941], ["O", 0.6672, 0.8461, 0.8756], ["O", 0.4098, 0.1656, 0.5494], ["O", 0.7144, 0.7886, 0.7259], ["O", 0.8393, 0.9627, 0.8449], ["Si", 0.4622, 0.5088, 0.5139], ["O", 0.6513, 0.3886, 0.9604], ["Si", 0.4906, 0.1089, 0.9415], ["O", 0.5528, 0.6727, 0.6072], ["O", 0.4558, 0.3293, 0.7621], ["Si", 0.0009, 0.1123, 0.6622], ["Mg", 0.5317, 0.6264, 0.9226], ["O", 0.4349, 0.2138, 0.4708], ["Si", 0.8289, 0.7626, 0.6008], ["O", 0.7601, 0.5498, 0.4451]]}, "definitions": "The barrier for holes is the channel's valence edge less the insulator's, and that for electrons is the insulator's conduction edge less the channel's. By our own rule, the glass's valence edge passes over one filled level for every 20 anions, which in oxides usually puts it 0.2 to 0.7 eV under the highest, and with nitrogen can put it further. Its conduction edge passes over up to as many empty levels that are spread over fewer than ten atoms.", "run_times": ["r²SCAN and HSE06 on the channel's crystal in our DFT code (8 atoms): 85 s on 16 vCPUs (Intel Xeon).", "melt, quench and vibrations of the glass with PET-MAD, 6 runs (112 atoms): 4,597 to 8,632 s each on 4 vCPUs (AMD EPYC).", "r²SCAN relaxation of the glass in our DFT code, 6 runs (112 atoms): 106 to 1,488 s each on 16 vCPUs (AMD EPYC, Intel Xeon).", "levels of the glass in our DFT code, once with HSE06 and twice with dielectric-dependent PBE0, 6 runs (112 atoms): 199 to 477 s each on 16 vCPUs (AMD EPYC, Intel Xeon).", "melt and quench of the insulator on the channel with PET-MAD, 10 runs (254 atoms): 724 to 1,937 s each on 16 vCPUs (AMD EPYC, Intel Xeon).", "r²SCAN relaxation of the stack in our DFT code, 10 runs (254 atoms): 180 to 504 s each on 16 vCPUs (AMD EPYC)."]}